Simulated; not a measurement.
{"formula": "Sc2MgZnGa2", "space_group": "P-6m2", "property": "optical response and colour of a metal", "method": {"name": "r²SCAN", "program": "dft", "known_error": "In our tests on 21 metals, its reflectance near 633 nm missed the measured one by 4 percentage points in the median, but by 19 to 28 in copper, TiN and AuAl₂, and in an earlier test by 38 in VN."}, "notes": ["The spectrum is that of independent particles, without local fields or spin–orbit coupling. The free electrons' damping isn't calculated, but taken as 0.1 eV. The transitions between bands are smeared by 0.1 eV, and their lifetimes, which would smooth peaks and dips, are left out.", "A reflectance is a flat surface's at normal incidence, and the colour is that of its mirror reflection in daylight. They and ε are means over polarisations. The film is free-standing and has that mean ε, and the sunlight is AM1.5G. The sphere is far smaller than the wavelength, and a value for a range is a mean over photon energy. The dip is the lowest clear local minimum from 390 to 750 nm, and its place is only rough.", "The lowest plasmon is taken as the first energy at which ε₁ rises through zero with an ε₂ under 2, or under 5 if that zero is sharp. The strongest peak of energy loss can lie far higher. Over 8 eV ε₁ often grazes zero, so the plasmon can be many eV wide, and another zero could have counted. Its energy hasn't been tested against measurement."], "structure": {"cell": {"a": 4.417, "c": 6.536}, "sites": [["Sc", "2g", 0, 0, 0.2544], ["Mg", "1c", "1/3", "2/3", 0], ["Zn", "1f", "2/3", "1/3", 0.5], ["Ga", "1d", "1/3", "2/3", 0.5], ["Ga", "1e", "2/3", "1/3", 0]], "relaxed_in": "r²SCAN", "starting_structure": "a calculated one from the Open Quantum Materials Database"}, "values": {"unscreened_plasma_energy_of_free_electrons_eV": 3.59, "least_unscreened_plasma_energy_over_polarisations_eV": 2.95, "polarisation_of_plasmon_and_onset": "across c", "lowest_plasmon_eV": 13.76, "interband_onset_eV": null, "reflectance_percent": {"450 nm": 39, "550 nm": 48, "633 nm": 52, "650 nm": 53}, "permittivity_at_633_nm": {"ε1": 0.0, "ε2": 16}, "dip_in_reflectance": {"wavelength_nm": 470, "reflectance_percent": 39}, "interband_ε2": {"0.5 eV": 36, "0.75 eV": 45, "1 eV": 38, "1.25 eV": 24, "1.5 eV": 21, "2 eV": 16, "3 eV": 14, "5 eV": 9.6}, "plasmonic_quality_−ε1/ε2_at_633_nm": 0.0, "colour_CIELAB": {"L*": 75, "a*": 2, "b*": 9, "C*": 9}, "sunlight_absorbed_by_an_opaque_piece_percent": 46, "daylight_through_a_10_nm_film_percent": 32, "width_of_hyperbolic_range_eV": 0.0, "absorption_of_a_small_sphere_in_water_um2_per_um3": {"400 to 700 nm": 16, "700 to 1350 nm": 5.7}, "mean_interband_ε2_from_800_to_2500_nm": 32}, "ground_state": {"method": "r²SCAN", "program": "dft", "energy_above_hull_meV_per_atom": 79, "magnetic_order": "none"}, "notes_on_the_results": {"notes": ["The free electrons' plasma energy is 3.59 eV (3.9 across c and 2.9 along c). The plasmon is given for light polarised across c, where the crystal conducts best. That polarisation's ε₁ first rises through zero at 0.82 eV, but with an ε₂ of 24 that is too damped to count as a plasmon. The lowest zero that is sharp, or has little loss, is the plasmon at 13.76 eV.", "Up to 8 eV, the mean ε₂ of the transitions between bands has local peaks of 45 at 0.8 eV, 17 at 3.4 eV and 4.9 at 6.7 eV. For light polarised across c, the ε₂ of the transitions between bands is already over 1 at 0.3 eV, the lowest energy that is looked at, so no onset is given. A clear window, in which it stays under 1 just above the plasmon, is looked for only where the plasmon lies under 5 eV.", "At 633 nm, by axis, ε is 3.3 + 17i across c and −6.6 + 13i along c. Depending on the polarisation, it reflects 49% across c and 59% along c, a contrast of 11 points by the unrounded values.", "Between 0.5 and 5 eV, a small sphere of it in water absorbs with its most prominent peak at 2.40 eV, where its cross-section for each volume is 20 μm² per μm³ and ε is −0.20 + 7.7i for the polarisation that absorbs most. By 5 eV that cross-section has risen further, to 49. The sphere's plasmon needs ε₁ near −3.5 and a small ε₂.", "From 1.34 eV to 2.41 eV, ε₁ is negative for one polarisation and positive for another, and that is the widest of several such stretches. But to count as hyperbolic it has to be larger in size than ε₂ in both, and no such range is 0.05 eV wide. Within that stretch it comes nearest at 1.52 eV, where ε is 6.8 + 20i across c and −10 + 25i along c."]}, "run_times": {"this_property": ["r²SCAN single point with independent-particle optics (6 atoms, 700 k-points, 79 bands, k·p interpolation between the k-points): 52 s on 4 vCPUs (AMD EPYC)."]}}